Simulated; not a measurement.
{"case": "Al in place of Si at the interface of CoSi₂(110) on Si(110)", "method": "The results below are calculated by density functional theory, and not measured. Each follows the name of its functional. The learned potential PET-MAD relaxed 232 starting structures. From its lowest and displacements of the best, r²SCAN in our DFT code (PAW, 500 eV, Gaussian smearing of 0.1 eV) relaxed 27 to 0.02 eV/Å on a shifted 3×3 k-mesh, and gave the listed sites' values on 6×5. The slab has a dipole correction. Its two ends are held, at the distance that PET-MAD's relaxation or else the clean cell gave, unless r²SCAN's stress across it was over 0.3 GPa and so reset that. HSE06, also in our DFT code, ran on the whole cell at r²SCAN's structures. Its value is its difference from r²SCAN on 4×3, added to r²SCAN's. Taking that on 3×3 instead moves the energies and shifts that are given by up to 0.01 eV. For 5 of HSE06's sites our DFT code warned that a state with a gap or unpaired electrons might lie lower, which wasn't pursued. Band edges are the bulk crystal's in the same functional, placed in the cell by the potential at its atoms. For the lower density, only each region's lowest site, and any undistorted rival of a distorted one, were relaxed again by r²SCAN in a wider cell, with spin where they had it and values on 3×3. The meshes leave a change of under about 0.03 eV between the densities unresolved. A site has spin only where a moment is given. Nothing has spin–orbit coupling.", "check_against_measurements": "This method failed its check against measurements: r²SCAN missed 14 segregation and partition energies at silicides and germanides by 0.46 eV (root mean square), against 0.28 eV for guessing zero, though nearly all of those rest on one study each and about half weren't at equilibrium. Its shifts at the lowest site missed 22 measured changes in the effective barrier, mostly at unknown densities of dopant, by 0.26 eV, against 0.29 eV for guessing no change, and had the right sign for only 11 of the 15 that were 0.1 eV or more. No measurement tested the segregation energy from the semiconductor's interior, which site is lowest, the barriers themselves, or any value in HSE06 or at the lower density.", "numerical_checks": "In 24 cases at contacts, r²SCAN single points in VASP came within 0.08 eV of our DFT code's for one segregation energy each and any shift, and a finer k-mesh moved those by up to 0.04 eV. A longer search found no lower site for that energy but for a form of Se in Si that only a dense sheet can take. A slab thinner by a fifth moved four dopants' energies at one contact by up to 0.07 eV from the semiconductor's interior and 0.13 eV from the metal's.", "limits": "This is one ordered interface at 0 K, with one dopant atom in each cell. It has no steps, dislocations, vacancies, clusters or second phases, which can dominate a real sample, and nothing tests whether so much of the dopant would dissolve.", "interface": "Calculated figures here are r²SCAN's, unless another method is named. CoSi₂ (fluorite type, space group Fm-3m, with a = 5.32 Å before straining) is laid with its (110) face on Si(110), and its [0 0 1] direction along the semiconductor's [0 0 1]. The semiconductor has r²SCAN's own lattice, and the contact is strained to fit it, by +2.4% both along that direction and across it. That leaves it under a mean tension of 4.4 GPa, which a relaxed film lacks. That stress lowers a dopant's energy inside the contact by about 0.14 eV for each 5 Å³ that it adds, and does the opposite for one that shrinks the crystal. The Si ends in a plane of 6 Si. The next plane has 6 Si and 3 Co, and the one over it 6 Si and 3 Co. The bonds from the semiconductor to the contact, up to 1.2 times the sum of the covalent radii, are 3 Si–Si of 2.34 Å and 3 Si–Co of 2.32 Å. The slab has 29 Å of the semiconductor under 15 Å of the contact. The contact's far face is held on the strained crystal's sites, and is bare. Hydrogen closes every bond of the semiconductor's far face. The learned potential PET-MAD searched over where each crystal ends and how the two lie, with single atoms of Co and Si added or removed, and r²SCAN relaxed 7 of its lowest structures. The lowest of those was taken. Short anneals with that potential then found no lower arrangement of the same atoms. The search may have missed a lower structure, and kept only abrupt ones, so any mixing or further reaction of the two crystals is left out. The structure wasn't compared with a measured one.", "definitions": "The segregation energy is that of the cell with Al on the lowest site found at the interface, less that with it on the lowest found in one side's interior, both in place of Si. It is negative where the dopant prefers the interface, which reaches from about 5.1 Å under the boundary to 3.7 Å over it. The boundary is the height at which Si, below, meets CoSi₂. The energies in sites count from that lowest site at the interface. Every cell is neutral and has one dopant, so in an interior too the dopants form a sheet. Its carriers can pass to the other side, 1 to 2 nm away, so that reference isn't a bulk crystal's at a set Fermi level. The shift is the doped cell's barrier for electrons less the clean cell's, from the electrostatic potential at the deep atoms of each side, so that it includes any band bending in the first 1 to 2 nm. The barrier for holes changes by as much the other way. A barrier lies between the Fermi level and a band edge of bulk Si, and is negative where the Fermi level is in that band. Al was also tried in place of Co or as an interstitial, with DFT only where the potential put that near the lowest. Sites that replace different atoms are compared at the chemical potentials that the crystals Si and CoSi₂ set.", "warnings": ["In r²SCAN the fit leaves CoSi₂ under a mean tension of 4.4 GPa, which can move a misfitting dopant's energy there by tenths of an eV from a relaxed film's.", "Some of these results are doubtful; see the notes after them."], "dopant_density_in_1e14_per_cm2": 1.59, "segregation_energy_eV": {"from the interior of Si": {"r2SCAN": -1.24, "HSE06": -1.36}, "from the interior of CoSi₂": {"r2SCAN": -0.32, "HSE06": -0.32}}, "electron_barrier_shift_eV": {"r2SCAN": 0.02, "HSE06": 0.04}, "lowest_site_at_the_interface": {"relaxed_in": "r2SCAN", "place": "the first atomic layer of CoSi₂", "sort": "in place of Si", "height_over_the_boundary_A": 0.9, "neighbours": "3 Co at 2.33 to 2.35 Å and 2 Si at 2.55 to 2.63 Å", "replaces_atom": 93}, "partition_energy_eV": {"inside CoSi₂ less inside Si": {"r2SCAN": -0.91, "HSE06": -1.04}}, "barriers_eV": {"r2SCAN": {"clean": {"for electrons": 0.33, "for holes": 0.45}, "doped": {"for electrons": 0.35, "for holes": 0.43}}, "HSE06": {"clean": {"for electrons": 0.45, "for holes": 0.7}, "doped": {"for electrons": 0.49, "for holes": 0.66}}}, "at_a_lower_density_in_r2SCAN": {"dopant_density_in_1e14_per_cm2": 0.8, "segregation_energy_eV": {"from the interior of Si": -1.22, "from the interior of CoSi₂": -0.34}, "electron_barrier_shift_eV": 0.01, "neighbours_at_the_interface": "3 Co at 2.33 to 2.35 Å and 2 Si at 2.56 to 2.62 Å"}, "sites": [{"relaxed_in": "r2SCAN", "place": "the interior of Si", "sort": "in place of Si", "height_over_the_boundary_A": -16.4, "neighbours": "4 Si at 2.42 to 2.45 Å", "replaces_atom": 45, "counts_as_the_interface": false, "energy_eV": {"r2SCAN": 1.24, "HSE06": 1.36}, "raises_the_upper_ends_levels_against_the_lowers_by_eV": {"r2SCAN": -0.55}}, {"relaxed_in": "r2SCAN", "place": "the fifth atomic layer of Si", "sort": "in place of Si", "height_over_the_boundary_A": -8.7, "neighbours": "4 Si at 2.42 to 2.44 Å", "replaces_atom": 54, "counts_as_the_interface": false, "energy_eV": {"r2SCAN": 1.12}, "raises_the_upper_ends_levels_against_the_lowers_by_eV": {"r2SCAN": -0.49}}, {"relaxed_in": "r2SCAN", "place": "the third atomic layer of Si", "sort": "in place of Si", "height_over_the_boundary_A": -4.8, "neighbours": "4 Si at 2.42 to 2.45 Å", "replaces_atom": 86, "counts_as_the_interface": true, "energy_eV": {"r2SCAN": 0.94, "HSE06": 0.98}, "electron_barrier_shift_eV": {"r2SCAN": 0.47, "HSE06": 0.7}}, {"relaxed_in": "r2SCAN", "place": "the first atomic layer of Si", "sort": "in place of Si", "height_over_the_boundary_A": -0.9, "neighbours": "1 Co at 2.42 Å and 5 Si at 2.44 to 2.69 Å", "replaces_atom": 90, "counts_as_the_interface": true, "energy_eV": {"r2SCAN": 0.32}, "electron_barrier_shift_eV": {"r2SCAN": 0.13}}, {"relaxed_in": "r2SCAN", "place": "the first atomic layer of CoSi₂", "sort": "in place of Si", "height_over_the_boundary_A": 0.9, "neighbours": "3 Co at 2.33 to 2.35 Å and 2 Si at 2.55 to 2.63 Å", "replaces_atom": 93, "counts_as_the_interface": true, "energy_eV": {"r2SCAN": 0.0, "HSE06": 0.0}, "electron_barrier_shift_eV": {"r2SCAN": 0.02, "HSE06": 0.04}}, {"relaxed_in": "r2SCAN", "place": "the second atomic layer of CoSi₂", "sort": "in place of Si", "height_over_the_boundary_A": 2.7, "neighbours": "4 Co at 2.39 to 2.46 Å and 5 Si at 2.58 to 2.68 Å", "replaces_atom": 95, "counts_as_the_interface": true, "energy_eV": {"r2SCAN": 0.13, "HSE06": 0.11}, "electron_barrier_shift_eV": {"r2SCAN": 0.04, "HSE06": 0.06}}, {"relaxed_in": "r2SCAN", "place": "the second atomic layer of CoSi₂", "sort": "in place of Si", "height_over_the_boundary_A": 2.8, "neighbours": "4 Co at 2.36 to 2.39 Å and 4 Si at 2.61 to 2.64 Å", "replaces_atom": 96, "counts_as_the_interface": true, "energy_eV": {"r2SCAN": 0.22}, "electron_barrier_shift_eV": {"r2SCAN": 0.02}}, {"relaxed_in": "r2SCAN", "place": "the interior of CoSi₂", "sort": "in place of Si", "height_over_the_boundary_A": 8.3, "neighbours": "4 Co at 2.38 to 2.40 Å and 5 Si at 2.64 to 2.67 Å", "replaces_atom": 134, "counts_as_the_interface": false, "energy_eV": {"r2SCAN": 0.32, "HSE06": 0.32}}], "change_in_an_electrons_potential_energy": {"about": "In r²SCAN, with the dopant on that lowest site: the median over the other atoms in slices of 4 Å, against the deep atoms of Si.", "height_over_the_boundary_A": [-30, -26, -21, -17, -13, -10, -6, -2, 2, 6, 10, 15], "eV": [0.0, 0.0, 0.0, 0.0, 0.0, 0.0, 0.0, 0.02, 0.06, 0.0, -0.02, -0.02]}, "structures": {"about": "Cartesian positions in Å, both relaxed in r²SCAN. The doped one has the lowest site at the interface, and began from PET-MAD's relaxed structure. Atoms count from 1.", "cell": [[3.8496, 5.4442, 0.0], [-7.6993, 5.4442, 0.0], [0.0, 0.0, 59.6673]], "boundary_z": 37.56, "held_atoms": [1, 2, 3, 4, 13, 14, 15, 16, 25, 26, 27, 28, 37, 38, 39, 40, 41, 42, 142, 143, 144, 145, 146, 147, 160, 161, 162, 163, 164, 165, 178, 179, 180, 181, 182, 183], "clean": ["Si -1.931 8.171 7.786", "Si -3.855 4.066 7.786", "Si -3.855 5.439 9.695", "Si -1.931 6.798 9.695", "Si -1.931 8.159 11.618", "Si -3.856 4.076 11.617", "Si -3.856 5.435 13.541", "Si -1.931 6.797 13.541", "Si -1.932 8.156 15.465", "Si -3.856 4.073 15.465", "Si -3.857 5.433 17.390", "Si -1.932 6.794 17.390", "Si 1.919 2.726 7.786", "Si -3.856 9.510 7.786", "Si 3.844 5.439 9.695", "Si -5.780 6.798 9.695", "Si 1.919 2.715 11.618", "Si -3.856 9.520 11.617", "Si 3.843 5.435 13.541", "Si -5.781 6.797 13.541", "Si 1.918 2.712 15.465", "Si -3.856 9.518 15.465", "Si 3.842 5.433 17.390", "Si -5.782 6.794 17.390", "Si -1.930 2.726 7.786", "Si -0.006 4.066 7.786", "Si -0.006 5.439 9.695", "Si 1.919 6.798 9.695", "Si -1.931 2.715 11.617", "Si -0.006 4.075 11.617", "Si -0.007 5.435 13.541", "Si 1.918 6.797 13.540", "Si -1.932 2.712 15.465", "Si -0.007 4.073 15.465", "Si -0.007 5.433 17.390", "Si 1.918 6.794 17.390", "H -1.930 7.303 6.570", "H -3.856 4.933 6.570", "H -5.779 7.303 6.570", "H -3.856 10.378 6.570", "H -1.930 1.859 6.569", "H -0.006 4.934 6.570", "Si -1.933 8.154 19.315", "Si -3.857 4.071 19.314", "Si -3.858 5.431 21.239", "Si -1.933 6.792 21.240", "Si -1.933 8.152 23.165", "Si -3.858 4.069 23.162", "Si -3.859 5.429 25.087", "Si -1.934 6.790 25.090", "Si -1.934 8.149 27.016", "Si -3.859 4.066 27.010", "Si -3.859 5.426 28.933", "Si -1.934 6.787 28.943", "Si -1.935 8.147 30.871", "Si -3.859 4.063 30.853", "Si 1.917 2.710 19.315", "Si -3.857 9.515 19.314", "Si 3.841 5.431 21.239", "Si -5.782 6.792 21.240", "Si 1.916 2.708 23.165", "Si -3.858 9.513 23.162", "Si 3.841 5.429 25.087", "Si -5.783 6.790 25.090", "Si 1.915 2.705 27.016", "Si -3.859 9.511 27.010", "Si 3.840 5.426 28.933", "Si -5.784 6.787 28.943", "Si 1.915 2.703 30.871", "Si -3.859 9.507 30.853", "Si -1.933 2.710 19.315", "Si -0.008 4.071 19.314", "Si -0.008 5.431 21.239", "Si 1.917 6.792 21.240", "Si -1.933 2.708 23.165", "Si -0.008 4.069 23.162", "Si -0.009 5.429 25.087", "Si 1.916 6.790 25.090", "Si -1.934 2.705 27.016", "Si -0.009 4.066 27.010", "Si -0.010 5.426 28.933", "Si 1.915 6.787 28.943", "Si -1.935 2.703 30.871", "Si -0.010 4.063 30.853", "Si -3.861 5.427 32.769", "Si -1.935 6.786 32.802", "Si -1.937 8.145 34.738", "Si -3.861 4.051 34.671", "Si -3.864 5.401 36.583", "Si -1.937 6.866 36.732", "Si -3.852 9.702 38.624", "Co -1.927 8.334 38.517", "Si -3.853 7.217 38.647", "Co -3.852 5.763 40.330", "Si -5.778 4.417 40.329", "Si -5.775 7.059 40.430", "Co -1.929 8.495 42.187", "Si -3.858 7.157 42.209", "Si -3.851 9.812 42.200", "Si 3.839 5.427 32.769", "Si -5.785 6.786 32.802", "Si 1.913 2.701 34.737", "Si -3.861 9.495 34.671", "Si -3.865 10.845 36.583", "Si -5.787 6.866 36.732", "Si -0.002 4.258 38.624", "Co 1.922 2.890 38.517", "Si -0.003 1.773 38.647", "Co -0.002 0.319 40.330", "Si 1.921 4.417 40.329", "Si -1.925 1.615 40.430", "Co 1.920 3.050 42.187", "Si -0.008 1.713 42.209", "Si -0.002 4.367 42.200", "Si -0.011 5.427 32.769", "Si 1.914 6.786 32.802", "Si -1.937 2.701 34.737", "Si -0.012 4.051 34.671", "Si -0.015 5.401 36.582", "Si -1.938 1.421 36.732", "Si -3.852 4.258 38.624", "Co -1.927 2.890 38.517", "Si -0.003 7.217 38.647", "Co -0.002 5.763 40.330", "Si -1.928 4.417 40.329", "Si -1.926 7.059 40.430", "Co -1.929 3.050 42.187", "Si -0.008 7.157 42.209", "Si -3.851 4.367 42.200", "Co -0.007 5.763 44.041", "Si -1.934 4.454 44.033", "Si -1.929 7.079 44.030", "Co -1.931 3.039 45.856", "Si -0.009 7.176 45.861", "Si -3.854 4.348 45.863", "Co -0.009 5.762 47.708", "Si -1.936 4.451 47.682", "Si -1.931 7.069 47.681", "Co -1.935 3.035 49.510", "Si -0.013 7.189 49.512", "Si -3.857 4.328 49.501", "Co -0.012 5.755 51.332", "Si -1.937 4.436 51.332", "Si -1.937 7.074 51.332", "Co -1.938 3.033 53.167", "Si -0.013 7.158 53.167", "Si -3.863 4.352 53.167", "Co -0.007 0.319 44.040", "Si 1.915 4.454 44.033", "Si -1.929 1.635 44.030", "Co 1.919 3.039 45.857", "Si -0.008 1.732 45.861", "Si -0.005 4.348 45.863", "Co -0.009 0.318 47.708", "Si 1.913 4.451 47.682", "Si -1.931 1.625 47.681", "Co 1.914 3.035 49.510", "Si -0.013 1.745 49.512", "Si -0.007 4.328 49.501", "Co -0.012 0.311 51.332", "Si 1.913 4.436 51.332", "Si -1.937 1.630 51.332", "Co 1.912 3.033 53.167", "Si -0.013 1.714 53.167", "Si -0.013 4.352 53.167", "Co -3.856 5.763 44.041", "Si -5.784 4.454 44.033", "Si -5.779 7.079 44.030", "Co -1.931 8.483 45.856", "Si -3.858 7.176 45.861", "Si -3.855 9.793 45.863", "Co -3.858 5.762 47.708", "Si -5.786 4.451 47.682", "Si -5.780 7.069 47.681", "Co -1.935 8.480 49.510", "Si -3.863 7.190 49.512", "Si -3.857 9.772 49.501", "Co -3.862 5.755 51.332", "Si -5.787 4.436 51.332", "Si -5.787 7.074 51.332", "Co -1.938 8.477 53.167", "Si -3.863 7.158 53.167", "Si -3.863 9.796 53.167"], "doped": ["Si -1.931 8.171 7.771", "Si -3.855 4.066 7.770", "Si -3.855 5.439 9.679", "Si -1.931 6.798 9.679", "Si -1.930 8.160 11.601", "Si -3.855 4.076 11.601", "Si -3.855 5.436 13.524", "Si -1.930 6.798 13.525", "Si -1.931 8.158 15.449", "Si -3.855 4.075 15.449", "Si -3.855 5.435 17.373", "Si -1.930 6.796 17.373", "Si 1.919 2.726 7.771", "Si -3.855 9.510 7.771", "Si 3.844 5.439 9.679", "Si -5.780 6.798 9.679", "Si 1.919 2.715 11.601", "Si -3.855 9.520 11.601", "Si 3.844 5.436 13.525", "Si -5.780 6.798 13.524", "Si 1.919 2.714 15.449", "Si -3.855 9.519 15.449", "Si 3.844 5.435 17.373", "Si -5.780 6.796 17.373", "Si -1.930 2.726 7.770", "Si -0.006 4.066 7.770", "Si -0.006 5.439 9.679", "Si 1.919 6.798 9.679", "Si -1.930 2.715 11.601", "Si -0.006 4.076 11.601", "Si -0.006 5.436 13.525", "Si 1.919 6.798 13.525", "Si -1.931 2.714 15.449", "Si -0.005 4.075 15.449", "Si -0.006 5.435 17.374", "Si 1.919 6.796 17.374", "H -1.930 7.303 6.554", "H -3.856 4.933 6.554", "H -5.779 7.303 6.554", "H -3.856 10.378 6.554", "H -1.930 1.859 6.553", "H -0.006 4.934 6.554", "Si -1.931 8.156 19.299", "Si -3.855 4.073 19.298", "Si -3.855 5.433 21.222", "Si -1.930 6.795 21.223", "Si -1.930 8.154 23.148", "Si -3.855 4.072 23.146", "Si -3.855 5.432 25.071", "Si -1.930 6.793 25.073", "Si -1.930 8.153 26.999", "Si -3.854 4.070 26.994", "Si -3.854 5.431 28.917", "Si -1.929 6.792 28.925", "Si -1.929 8.153 30.853", "Si -3.853 4.068 30.838", "Si 1.919 2.712 19.299", "Si -3.855 9.518 19.298", "Si 3.844 5.433 21.222", "Si -5.780 6.795 21.223", "Si 1.919 2.710 23.149", "Si -3.855 9.516 23.146", "Si 3.844 5.431 25.071", "Si -5.780 6.793 25.073", "Si 1.920 2.708 27.000", "Si -3.855 9.514 26.994", "Si 3.844 5.430 28.917", "Si -5.779 6.791 28.926", "Si 1.920 2.707 30.853", "Si -3.855 9.512 30.838", "Si -1.931 2.712 19.299", "Si -0.006 4.073 19.298", "Si -0.006 5.433 21.223", "Si 1.919 6.795 21.224", "Si -1.930 2.710 23.149", "Si -0.005 4.072 23.147", "Si -0.005 5.432 25.071", "Si 1.920 6.793 25.075", "Si -1.930 2.709 27.001", "Si -0.005 4.070 26.995", "Si -0.005 5.430 28.918", "Si 1.920 6.791 28.928", "Si -1.929 2.706 30.857", "Si -0.004 4.068 30.839", "Si -3.853 5.436 32.752", "Si -1.927 6.793 32.782", "Si -1.932 8.150 34.718", "Si -3.853 4.051 34.648", "Si -3.858 5.393 36.560", "Si -1.903 6.892 36.722", "Si -3.850 9.683 38.607", "Co -1.869 8.385 38.495", "Al -3.853 7.130 38.536", "Co -3.847 5.732 40.399", "Si -5.782 4.416 40.328", "Si -5.762 7.061 40.398", "Co -1.939 8.489 42.196", "Si -3.863 7.159 42.215", "Si -3.855 9.811 42.191", "Si 3.844 5.429 32.756", "Si -5.781 6.789 32.783", "Si 1.919 2.704 34.716", "Si -3.858 9.502 34.663", "Si -3.857 10.853 36.575", "Si -5.805 6.890 36.720", "Si -0.025 4.278 38.630", "Co 1.862 2.937 38.496", "Si -0.016 1.779 38.656", "Co -0.006 0.318 40.327", "Si 1.918 4.420 40.314", "Si -1.925 1.617 40.430", "Co 1.917 3.051 42.178", "Si -0.001 1.705 42.201", "Si -0.003 4.369 42.196", "Si -0.005 5.431 32.757", "Si 1.920 6.790 32.790", "Si -1.927 2.703 34.729", "Si -0.004 4.055 34.660", "Si -0.004 5.404 36.571", "Si -1.931 1.432 36.730", "Si -3.833 4.288 38.646", "Co -1.929 2.900 38.514", "Si 0.005 7.232 38.659", "Co -0.007 5.775 40.335", "Si -1.925 4.421 40.343", "Si -1.944 7.076 40.404", "Co -1.926 3.040 42.198", "Si -0.016 7.154 42.210", "Si -3.856 4.346 42.224", "Co -0.008 5.760 44.043", "Si -1.937 4.454 44.035", "Si -1.933 7.074 44.034", "Co -1.932 3.036 45.856", "Si -0.010 7.173 45.862", "Si -3.856 4.342 45.867", "Co -0.010 5.761 47.708", "Si -1.937 4.449 47.681", "Si -1.932 7.068 47.680", "Co -1.936 3.034 49.509", "Si -0.014 7.189 49.510", "Si -3.857 4.329 49.502", "Co -0.012 5.755 51.332", "Si -1.937 4.436 51.332", "Si -1.937 7.074 51.332", "Co -1.938 3.033 53.167", "Si -0.013 7.158 53.167", "Si -3.863 4.352 53.167", "Co -0.007 0.316 44.039", "Si 1.915 4.451 44.028", "Si -1.930 1.626 44.033", "Co 1.917 3.040 45.856", "Si -0.009 1.729 45.858", "Si -0.006 4.346 45.863", "Co -0.009 0.318 47.706", "Si 1.913 4.451 47.682", "Si -1.931 1.623 47.680", "Co 1.915 3.034 49.509", "Si -0.013 1.745 49.511", "Si -0.007 4.326 49.502", "Co -0.012 0.311 51.332", "Si 1.913 4.436 51.332", "Si -1.937 1.630 51.332", "Co 1.912 3.033 53.167", "Si -0.013 1.714 53.167", "Si -0.013 4.352 53.167", "Co -3.860 5.761 44.052", "Si -5.787 4.455 44.033", "Si -5.781 7.081 44.027", "Co -1.933 8.483 45.857", "Si -3.860 7.178 45.863", "Si -3.856 9.793 45.863", "Co -3.859 5.762 47.705", "Si -5.787 4.451 47.682", "Si -5.782 7.068 47.679", "Co -1.935 8.478 49.509", "Si -3.862 7.188 49.511", "Si -3.857 9.772 49.501", "Co -3.862 5.755 51.332", "Si -5.787 4.436 51.332", "Si -5.787 7.074 51.332", "Co -1.938 8.477 53.167", "Si -3.863 7.158 53.167", "Si -3.863 9.796 53.167"]}, "notes_on_the_results": {"warnings": ["On some of the other sites r²SCAN's Fermi level reaches a band edge, which limits their shifts.", "In r²SCAN a site about halfway to the interior of Si differs from the like site there by −0.12 eV, so that reference depends on its depth or its neighbours."]}, "run_times": ["r²SCAN relaxation in our DFT code, 31 runs (183 to 366 atoms): 172 to 641 s each on 16 vCPUs (AMD EPYC).", "search of the dopant's sites with the learned potential PET-MAD (183 atoms): 621 s on 16 vCPUs (Intel Xeon).", "r²SCAN single point in our DFT code, 26 runs (2 to 183 atoms): 3 to 1,386 s each on 16 vCPUs (AMD EPYC).", "HSE06 single point in our DFT code, 12 runs (183 atoms): 316 to 539 s each on 32 vCPUs (AMD EPYC).", "r²SCAN relaxation in our DFT code, 3 runs (366 atoms): 252 to 391 s each on 32 vCPUs (AMD EPYC).", "r²SCAN single point in our DFT code, 4 runs (366 atoms): 238 to 528 s each on 32 vCPUs (AMD EPYC).", "r²SCAN band edges of a bulk crystal in our DFT code, 2 runs (2 atoms): 5 s each on 16 vCPUs (AMD EPYC).", "HSE06 band edges of a bulk crystal in our DFT code (2 atoms): 7 s on 16 vCPUs (AMD EPYC)."]}